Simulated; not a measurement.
{"formula": "HfZnSi", "space_group": "Pnma", "property": "orbital make-up of the electronic states", "method": {"name": "r²SCAN, with Löwdin's projections of the states", "program": "our DFT code", "known_error": "In our tests on 61 crystals, our DFT code and VASP agreed within 0.05 eV on a centre and 1 point on a share nine times in ten, but another choice of orbitals often changes a share by 10 to 60% of itself, and typically moves a centre by 0.1 eV, or by 0.3 for an early metal's d and 0.7 for a metal's p."}, "notes": ["Our DFT code projects the states on free atoms' orbitals, made orthogonal by Löwdin's method, and our own script averages over energy, so counts and shares are approximate.", "A shell's centre is the mean energy of the middle 80% of its filled states, over all its element's atoms, and its marks are the means around their 10% and 90% points. Its count includes its share of the bonds, so a formally empty shell has one too.", "In our tests against measurement (in arXiv:1505.05245 and arXiv:2007.11150), r²SCAN put the d states of Zn and Cd 1.6 to 3.2 eV too high.", "Energies are from the Fermi level, and states are counted down to −17 eV. A shell may have gaps between its marks, so its centre is a mean and needn't be a level. Weight in a distant band can pull a mark far out, and the centre too.", "Densities of states are of both spins, and are converged to about 5%, except beside narrow peaks and in dips. Those at the Fermi level are averaged over about 0.1 eV, so beside a steep edge they take in its tail.", "The rest of the states lies in shells that aren't named, such as most elements' outer s, or in no orbital, as between the atoms. Most metals' empty p shells aren't projected on, so their neighbours' counts and shares take in part of that weight.", "These states are calculated without spin–orbit coupling, which would split Hf 5d."], "values": {"filled_shells": {"Hf 5d": {"electrons_per_atom": 3.5, "centre_eV": -2.87, "lower_mark_eV": -7.8, "upper_mark_eV": -0.7}, "Zn 3d": {"electrons_per_atom": 9.9, "centre_eV": -8.38, "lower_mark_eV": -8.7, "upper_mark_eV": -7.8}, "Si 3p": {"electrons_per_atom": 3.4, "centre_eV": -4.19, "lower_mark_eV": -7.8, "upper_mark_eV": -2.0}}, "states_at_the_fermi_level_per_eV_per_atom": 0.15, "mean_states_per_eV_per_atom_in_ranges_from_the_fermi_level": {"−1.5 to 0 eV": 0.34, "−0.3 to 0 eV": 0.15, "0 to 0.3 eV": 0.23, "0 to 1.5 eV": 0.44}, "shares_at_the_fermi_level_percent": {"Hf 5d": 76, "Si 3p": 10, "Zn 3d": 2, "the rest": 13}, "states_at_the_fermi_level_per_eV_per_atom_of_its_element": {"Hf 5d": 0.34, "Zn 3d": 0.007, "Si 3p": 0.046}}, "structure": {"cell": {"a": 6.435, "b": 3.848, "c": 7.68}, "sites": [["Hf", "4c", 0.0133, 0.25, 0.1748], ["Zn", "4c", 0.1701, 0.25, 0.5798], ["Si", "4c", 0.2802, 0.25, 0.8869]], "relaxed_in": "r²SCAN", "starting_structure": "a calculated one from the Alexandria database"}, "ground_state": {"method": "r²SCAN", "program": "our DFT code", "energy_above_hull_meV_per_atom": 67, "magnetic_order": "none"}, "notes_on_the_results": {"notes": ["Within 1.5 eV of the Fermi level the density of states, per eV and atom and averaged over about 0.1 eV, is highest (0.57) at +1.15 eV. Within 1.5 eV of the Fermi level it is lowest (0.12) at −0.05 eV."]}, "run_times": {"this_property": ["Our DFT code, r²SCAN single point with density of states (12 atoms, 270 k-points, 1,530-point k-mesh for the density of states): 22 s on 16 vCPUs (AMD EPYC)."]}}